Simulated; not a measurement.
{"formula": "GeSi", "space_group": "F-43m", "property": "a dopant's or impurity's charge states, levels and formation energy", "of": {"defect": "Hf on Si's site"}, "series": ["Guests on Si's site in GeSi (F-43m)", "Hf on Si's site in different crystals"], "results": {"r²SCAN": {"method": {"name": "r²SCAN supercell at one k-point, searched from several starting structures in PBEsol, with more supplied afterwards, corrected for its size, and set against HSE06's band edges, with the energies of the states that are stable or nearly so from a larger supercell of 128 atoms at four k-points", "program": "VASP 6.6.1 for the supercells and the alignment of the band edges, and our DFT code for the host's permittivities, gap in HSE06 and competing phases, with our own scripts for the search, the relaxations and the size correction", "known_error": "As it's run here, against 33 measured levels of 4d and 5d metals on a site (21 in Si or Ge), this method was 0.18 eV off on average, or 14% of the gap (35% at worst), and mostly too high, where guessing mid-gap is 26% off. Any that it didn't find in the gap (5) count as at its edge. That passed our mark. The tests of the method as it's run here weren't blind: the calculation, and our rules for which values count, were refined after results on those cases had been seen, though nothing was fitted to them. Formation energies were checked only for 8 interstitial 3d metals in Si, and were 0.43 eV (16%) from measured ones on average, and mostly too low.", "formation_energies": "They are VASP's, all lowered by 0.03 eV, which is our DFT code's difference from it on single points at a charge of 0, each with its own elements. That is because VASP's PAW files here are lighter."}, "values": {"host_band_gap_in_HSE06_eV": 1.09, "stable_charges": [0], "transition_levels": [], "formation_energy_with_fermi_level_at_valence_band_top_eV": {"+2": 3.9, "+1": 3.78, "0": 3.64, "-1": 4.81, "-2": 6.75}, "formation_energy_with_fermi_level_in_mid_gap_eV": 3.64, "growth_for_these_energies": {"favours_the_defect": "most", "chemical_potentials_from_elements_at_0_K_eV": {"Hf": -1.72, "Si": 0.0}, "in_equilibrium_with": ["the phases into which the crystal would decompose, in its place", "elemental Si", "solid HfSi from the Materials Project"]}}, "bader_charges": {"method": "Bader's partition of r²SCAN's density in our DFT code, on VASP's structures and spins, in units of e. They are usually much smaller than formal charges.", "by_the_cell's_charge": {"0": {"guest": 1.56, "atom_that_it_replaces": 0.34, "nearest_neighbours": [{"element": "Ge", "count": 4, "mean_charge": -0.72, "in_the_perfect_crystal": -0.34}]}}}, "second_code": {"method": "Our DFT code repeated the stable states in r²SCAN as single points on VASP's structures and spins, with its own PAW files and its own energies of the elements. It then searched each for a lower electronic state, with the spin free and the atoms held. The structures, the band edges, any change in a larger supercell and any hydrogen-like estimate are taken from the first calculation, so those aren't checked.", "formation_energy_from_the_elements_in_mid_gap": {"VASP_eV": 1.95, "dft_eV": 1.92, "difference_as_percent": -1.7}, "search_by_charge": {"0": "It found no state more than 0.05 eV lower."}}}, "HSE06": {"method": {"name": "HSE06 supercell at one k-point, with the atoms relaxed from where r²SCAN left them after a search in PBEsol, and from the structures that were supplied afterwards, and corrected for its size, with r²SCAN's changes of energy in a larger supercell of 128 atoms at four k-points", "program": "Our DFT code, after the semilocal runs in VASP 6.6.1, with our own scripts for the search, the relaxations and the size correction", "known_error": "As it's run here, against 33 measured levels of 4d and 5d metals on a site (21 in Si or Ge), this method was 0.12 eV off on average, or 10% of the gap (32% at worst), and mostly too high, where guessing mid-gap is 26% off. Any that it didn't find in the gap (6) count as at its edge. That passed our mark. The tests of the method as it's run here weren't blind: the calculation, and our rules for which values count, were refined after results on those cases had been seen, though nothing was fitted to them."}, "values": {"host_band_gap_eV": 1.09, "stable_charges": [0], "transition_levels": []}}, "DD-RSH-CAM": {"method": {"name": "DD-RSH-CAM supercell at one k-point, with the atoms relaxed from where r²SCAN left them after a search in PBEsol, and from the structures that were supplied afterwards, and corrected for its size, with r²SCAN's changes of energy in a larger supercell of 128 atoms at four k-points", "program": "Our DFT code, after the semilocal runs in VASP 6.6.1, with our own scripts for the search, the relaxations and the size correction", "known_error": "As it's run here, against 31 measured levels of 4d and 5d metals on a site (21 in Si or Ge), this method was 0.17 eV off on average, or 13% of the gap (32% at worst), and mostly too high, where guessing mid-gap is 25% off. Any that it didn't find in the gap (6) count as at its edge. That passed our mark. It gave no value for 2 more. The tests of the method as it's run here weren't blind: the calculation, and our rules for which values count, were refined after results on those cases had been seen, though nothing was fitted to them."}, "values": {"host_band_gap_eV": 1.01, "stable_charges": [2, 1, 0], "transition_levels": [{"charges": "+2/+1", "above_valence_band_eV": 0.02, "below_conduction_band_eV": 0.98}, {"charges": "+1/0", "above_valence_band_eV": 0.05, "below_conduction_band_eV": 0.96}]}}}, "formation_energy_from_the_elements_in_mid_gap": {"about": "The guest comes from its element at 0 K, and any atom that it replaces returns to its own, so no compound limits their chemical potentials. The Fermi level is in the middle of HSE06's gap, and each method has its own lowest charge there. The elements have r²SCAN's structures and magnetic orders in each method, but for weak moments and moves worth under 0.05 eV, and any change that r²SCAN found in a larger supercell is added in each, unless the notes on HSE06 say otherwise. Unless it's noted otherwise, the r²SCAN and rev-vdW-DF2 values are VASP's, shifted by our DFT code's difference from it on single points in r²SCAN. The HSE06 value comes from the same code and supercells as its levels, with no dispersion forces. The rev-vdW-DF2 value comes from single points in VASP on r²SCAN's structures and spins, at each charge within 0.5 eV of the lowest in r²SCAN. HSE06's and rev-vdW-DF2's formation energies haven't been checked against measurements. HSE06's value rests on elemental Hf, and a hybrid is poorly suited to a metal with partly filled d bands.", "r²SCAN": {"program": "VASP, shifted towards our DFT code", "charge": 0, "energy_eV": 1.92}, "HSE06": {"program": "our DFT code", "charge": 0, "energy_eV": 2.14, "by_charge_with_fermi_level_at_valence_band_top_eV": {"0": 2.14}}, "rev-vdW-DF2": {"program": "VASP, shifted towards our DFT code", "charge": 0, "energy_eV": 2.16}, "agreement": {"on_the_sign": "they agree", "spread_eV": 0.24, "spread_as_percent_of_the_mean_size": 12}}, "explaining_quantities": {"about": "These are for the first supercell, and the charges that came out stable, except those whose energy is only an estimate. Each functional relaxes from the last one's structure, and stops once it's predicted to gain under 8 meV more (16 in r²SCAN, after its first step), so distances may be a few hundredths of an Å off its own minimum, or still the last one's. One k-point can split bonds that should be equal, by as much as 6% for a soft centre in a narrow gap, and so a splitting of that size doesn't show a real distortion. A guest's move off its site may be false too. Orbitals are Kohn–Sham ones at the supercell's one k-point, which misses the band edges, and count from that functional's own valence-band top with no correction for the cell's charge, so they aren't transition levels. The nearest atoms needn't all be bonded.", "host_band_edges_on_r²SCAN's_structure_with_the_mean_potentials_aligned": {"r²SCAN": {"valence_band_top_eV": 0.0, "conduction_band_bottom_eV": 0.78}, "HSE06": {"valence_band_top_eV": -0.21, "conduction_band_bottom_eV": 0.89}}, "host_static_permittivity_in_r²SCAN_principal_values": [13.0, 13.0, 13.0], "r²SCAN": {"moments_and_shares": "within VASP's atomic spheres", "nearest_atoms_of_the_replaced_atom_Å": {"Ge": [2.4, 2.4, 2.41, 2.4]}, "by_charge": {"0": {"nearest_atoms_Å": {"Ge": [2.56, 2.56, 2.58, 2.6]}, "largest_move_of_a_host_atom_Å": 0.26, "the_cell's_moment_μB": 0, "highest_filled_orbital": {"eV": -0.2, "percent_on_the_guest": 17}, "lowest_empty_orbital": {"eV": 1.12, "percent_on_the_guest": 43}}}}, "HSE06": {"moments_and_shares": "Hirshfeld's and Voronoi's, in our DFT code", "nearest_atoms_of_the_replaced_atom_Å": {"Ge": [2.4, 2.4, 2.41, 2.4]}, "by_charge": {"0": {"nearest_atoms_Å": {"Ge": [2.57, 2.57, 2.59, 2.61]}, "largest_move_of_a_host_atom_Å": 0.27, "the_cell's_moment_μB": 0, "highest_filled_orbital": {"eV": -0.26, "percent_on_the_guest": 11}, "lowest_empty_orbital": {"eV": 1.49, "percent_on_the_guest": 12}}}}, "DD-RSH-CAM": {"moments_and_shares": "Hirshfeld's and Voronoi's, in our DFT code", "nearest_atoms_of_the_replaced_atom_Å": {"Ge": [2.4, 2.4, 2.41, 2.4]}, "by_charge": {"+2": {"nearest_atoms_Å": {"Ge": [2.59, 2.6, 2.64, 3.09, 3.11, 3.14], "Si": [2.7, 2.72, 2.74]}, "guest_off_its_site_Å": 1.89, "largest_move_of_a_host_atom_Å": 0.24, "the_cell's_moment_μB": 0, "highest_filled_orbital": {"eV": -0.41, "percent_on_the_guest": 3}, "lowest_empty_orbital": {"eV": 0.73, "percent_on_the_guest": 11}}, "+1": {"nearest_atoms_Å": {"Ge": [2.62, 2.62, 2.63, 3.02, 3.03, 3.09], "Si": [2.66, 2.67, 2.68]}, "guest_off_its_site_Å": 2.02, "largest_move_of_a_host_atom_Å": 0.22, "the_cell's_moment_μB": 1, "moment_on_the_guest_μB": 0.14, "highest_filled_orbital": {"eV": 0.15, "percent_on_the_guest": 11}, "lowest_empty_orbital": {"eV": 0.91, "percent_on_the_guest": 15}}, "0": {"nearest_atoms_Å": {"Ge": [2.57, 2.57, 2.59, 2.62]}, "largest_move_of_a_host_atom_Å": 0.29, "the_cell's_moment_μB": 0, "highest_filled_orbital": {"eV": -0.21, "percent_on_the_guest": 13}, "lowest_empty_orbital": {"eV": 1.41, "percent_on_the_guest": 10}}}}}, "structure": {"host": {"relaxed_in": "r²SCAN", "relaxed_by": "our DFT code", "cell": {"a": 5.547}, "sites": [["Ge", "4a", 0, 0, 0], ["Si", "4c", 0.25, 0.25, 0.25]], "starting_structure": "a calculated one from the Materials Project"}, "defect_in_r²SCAN": {"supercell_vectors_Å": [[-8.32, 0.0, 8.32], [0.0, 8.32, 8.32], [-8.32, 8.32, 0.0]], "the_16_nearest_atoms_from_the_guest_by_charge_Å": {"0": [["Ge", -1.49, 1.35, 1.58], ["Ge", 1.58, 1.35, -1.49], ["Ge", -1.4, -1.65, -1.4], ["Ge", 1.44, -1.61, 1.44], ["Si", -2.77, 2.64, 0.03], ["Si", 0.04, 2.64, -2.78], ["Si", 0.05, 2.64, 2.85], ["Si", 2.85, 2.64, 0.05], ["Si", -2.75, -0.2, -2.75], ["Si", -2.76, -0.19, 2.83], ["Si", 2.83, -0.19, -2.76], ["Si", 2.81, -0.2, 2.81], ["Si", 0.04, -2.95, -2.74], ["Si", -2.75, -2.95, 0.05], ["Si", 0.04, -2.94, 2.8], ["Si", 2.81, -2.94, 0.03]]}}}, "notes": {"on all the methods": ["Charges from +2 to −4 were calculated, in a supercell of 54 atoms whose images lie 11.8 Å apart. There, at one mean-value k-point, away from Γ, VASP relaxed 112 defect structures with PBEsol, and then, with r²SCAN, the best at each charge that the defect held. A relaxation stops, often at its first step in the second functional, once it is predicted to gain under 4 meV more in the first or 8 meV in the second (16 after its first step), and that gain is counted. One that runs out of steps may have up to 50 meV left. The size correction (after Kumagai and Oba) uses a static permittivity of 13.0. Of the structures in PBEsol, 60 began from random distortions, at charges of +2, +1, 0, −1 and −2, and ten of these came to no usable end. Where PBEsol left other forms near the best there, the lowest few were relaxed in r²SCAN too. Next, six in PBEsol began from the best structure of a nearby charge. Of the forms from PBEsol, the best with the guest on its site was also relaxed in r²SCAN, however high it lay, at −1 and −2. That stage lowered the first supercell's own state by 0.21 eV at +2, 0.45 eV at +1 and 0.35 eV at 0. Since the first supercell's size can decide between close structures, one more of them, at a charge of 0, was relaxed in r²SCAN in a larger one too. No clearly lower state came of that. After all that, two more structures were supplied, since other runs of ours suggested a lower state or a further stable charge. At −1 there was one from a separate search of ours for the same defect, in r²SCAN and HSE06, whose moves of the atoms were copied from a wider supercell. At 0 there was one with the guest on its site, and its four neighbours moved outwards. Each was relaxed in r²SCAN in the first supercell and, if it was sound there, in the larger one, which decides. That lowered r²SCAN's own state by 0.22 eV at 0 and 0.37 eV at −1. No such find was supplied at other charges, whose changes in the larger supercell stay as they were.", "An electron that might trap itself beside it wasn't sought.", "Only the nearest neighbours are listed, so longer bonds may be left out.", "Every value leaves out spin–orbit coupling, which in r²SCAN narrows the host's gap by 0.06 eV (7%). It is strong in the 5d shell of Hf, so any level or spin that involves that shell is less sure.", "The host was relaxed with its symmetry kept. On a coarser k-mesh that both codes took, VASP's gap with the supercell's PAW files differs from our DFT code's in HSE06 by +0.009 eV (+0.9%), and in DD-RSH-CAM by +0.058 eV (+5.8%). The conduction-band bottom is set by our DFT code's gap, so depths below it from VASP's cells would change by as much against VASP's own.", "DD-RSH-CAM's share of exact exchange comes from the electronic permittivity in r²SCAN, and wasn't made self-consistent. Fitted to the screening in the random-phase approximation on r²SCAN's bands, its inverse range is 1.22 Å⁻¹.", "The search can still miss a lower structure. In 91 settled defects of a random sample, twelve further random starting structures at each charge that they held lowered the least energy at some Fermi level by over 0.1 eV in 11, in r²SCAN's first supercell. The median of those falls was 0.4 eV (17% of the gap), and the largest 1.9 eV. Counting unstable charges too, 27 of 424 states fell by over 0.1 eV. This record's values include no such further random structures.", "At a charge of +2, +1 and 0, the search's last stage replaced its earlier state, for a gain of under 0.5 eV. That earlier state could still be the lower in a larger supercell or a hybrid.", "To scale any error here, 0.1 eV is 9.1% of this crystal's gap in HSE06. The tests and other runs of ours that the methods' notes cite mostly used earlier builds of the programs."], "on r²SCAN": ["Aligned by the mean electrostatic potential, HSE06's valence-band top lies 0.21 eV below r²SCAN's, and its conduction-band bottom 0.11 eV above r²SCAN's, whose gap is 0.78 eV with the supercell's settings. Unless it is said below, a deep level stays put while those edges move, so its depth changes by that edge's shift.", "With r²SCAN, VASP also relaxed the states that are stable or nearly so in a larger supercell, of 128 atoms whose images lie 15.7 Å apart, and corrected them likewise. That changed their energies by +0.22 eV at +2, +0.16 eV at +1, +0.04 eV at 0 and −0.17 eV at −1. In that cell they and the perfect crystal were last relaxed with four k-points in place of one, which by itself changed their energies by up to 0.14 eV, except that a state with a trapped or a widely spread carrier kept one, and takes that change from a state without it. The results include those changes, while the structures are the first cell's. Any other charge takes the change of the nearest one that was repeated. Counting from the valence-band top, the first cell alone gave no level in the gap.", "Where one more hole or electron leaves the structure and the other spins much as they were, the number of such carriers that are taken to move with their band edge grows by at most one, and beyond the stable charges it doesn't fall. ", "The defect is neutral at every Fermi level, with no level in the gap. No positive state was found to be stable in the gap (though the crossing (+1/0) lies only 0.14 eV inside the valence band). No negative state was found to be stable in the gap (though the crossing (0/−1) lies only 0.08 eV inside the conduction band).", "At a charge of 0, it has 4 Ge at 2.56 to 2.60 Å, where Si had 4 Ge at 2.40 Å.", "At a charge of +2 it or the atoms near it can rearrange, but the best such structure that was found misses being stable by 0.26 eV where it comes nearest: it has 6 Ge at 2.60 to 3.14 Å and 3 Si at 2.70 to 2.73 Å, where Si had 4 Ge at 2.40 Å (of which 1 Ge is now 4.29 Å away), and lies 1.9 Å off the site.", "These energies put the crystal 14 meV per atom above its competing phases of other formulas, which is within the functional's error, so it is taken as level with them, which narrows the chemical potentials' range or fixes them.", "Where Hf has a partly filled d or f shell, its levels are less sure, since r²SCAN misplaces such a shell.", "With the Fermi level at the valence-band top, the formation energy is 8.27 eV at a charge of −3 and 10.13 eV at −4. By these runs those charges are never stable, and in a larger cell the defect may not keep them.", "At a charge of −2, where it isn't stable, the last carriers may be the band's own, which only so small a cell holds near the defect.", "The chemical potentials rest on energies at 0 K in r²SCAN, by our DFT code, of the elements, the host and any competing phases, each relaxed within its symmetry and searched for lower magnetic states in small cells. Those phases were picked from lists of known and predicted crystals by earlier calculations and learned potentials' estimates, so one may have been missed. Unmeasured cells that seem to be only the host with a little of the guest weren't counted."], "on HSE06": ["Our DFT code then relaxed the perfect cell and ten of the defect's structures in HSE06, on the same lattice. The perfect cell's atoms hardly moved. The valence-band top is the perfect cell's highest level, moved by HSE06's step from its k-point to the true top, and the gap of 1.1 eV is HSE06's by our DFT code.", "At each structure's end our DFT code searched for a lower electronic state, with the net spin free. The atoms were held in that search, so it can miss a state that is lower only once they have moved. For the states that count it found none more than 0.03 eV lower.", "Last, this hybrid relaxed the defect straight from each supplied structure. At 0 and −1 that gave the state that counts, whose gain on relaxing is from there.", "With r²SCAN, VASP also relaxed the states that are stable or nearly so in a larger supercell, of 128 atoms whose images lie 15.7 Å apart, and corrected them likewise. That changed their energies by +0.22 eV at +2, +0.16 eV at +1, +0.04 eV at 0 and −0.17 eV at −1. In that cell they and the perfect crystal were last relaxed with four k-points in place of one, which by itself changed their energies by up to 0.14 eV, except that a state with a trapped or a widely spread carrier kept one, and takes that change from a state without it. HSE06 wasn't run in that cell, and its energies at those charges are given the same changes. Any other charge takes the change of the nearest one that was repeated.", "The defect is neutral at every Fermi level, with no level found in the gap. No positive state was found to be stable in the gap (though the crossing (+2/0) lies only 0.06 eV inside the valence band). No negative state was found to be stable in the gap (though the crossing (0/−1) lies only 0.11 eV inside the conduction band).", "Counting from the valence-band top, the study from r²SCAN's energies, in the same gap, has no level in the gap.", "At a charge of 0, it has 4 Ge at 2.57 to 2.61 Å, where Si had 4 Ge at 2.40 Å.", "At a charge of +2 it can rearrange, but the best such structure that was found misses being stable by 0.11 eV where it comes nearest: it has 6 Ge at 2.59 to 3.15 Å and 3 Si at 2.71 to 2.74 Å, where Si had 4 Ge at 2.40 Å (of which 1 Ge is now 4.33 Å away), and lies 1.9 Å off the site.", "The defect's own relaxation in HSE06 gained 0.02 eV at +2, 0.01 eV at +1, 0.15 eV at 0, 0.04 eV at −1, 0.01 eV at −2, 0.01 eV at −3 and 0.01 eV at −4.", "Where Hf has a partly filled d or f shell, its levels are less sure, since its starting structures and spins come mostly from semilocal functionals, and a hybrid too can misplace such a shell."], "on DD-RSH-CAM": ["Our DFT code then relaxed the perfect cell and ten of the defect's structures in DD-RSH-CAM, on the same lattice. The perfect cell's atoms hardly moved. The valence-band top is the perfect cell's highest level, moved by DD-RSH-CAM's step from its k-point to the true top, and the gap of 1.0 eV is DD-RSH-CAM's by our DFT code. DD-RSH-CAM's share of exact exchange falls from 100% at short range to 8% at long range, which is the inverse of the crystal's electronic permittivity, and is half way between at 0.4 Å.", "At each structure's end our DFT code searched for a lower electronic state, with the net spin free. The atoms were held in that search, so it can miss a state that is lower only once they have moved. For the states that count it found none more than 0.03 eV lower.", "Last, this hybrid relaxed the defect straight from each supplied structure. At 0 that gave the state that counts, whose gain on relaxing is from there. At −1 that gave no clearly lower state that is counted.", "With r²SCAN, VASP also relaxed the states that are stable or nearly so in a larger supercell, of 128 atoms whose images lie 15.7 Å apart, and corrected them likewise. That changed their energies by +0.22 eV at +2, +0.16 eV at +1, +0.04 eV at 0 and −0.17 eV at −1. In that cell they and the perfect crystal were last relaxed with four k-points in place of one, which by itself changed their energies by up to 0.14 eV, except that a state with a trapped or a widely spread carrier kept one, and takes that change from a state without it. DD-RSH-CAM wasn't run in that cell, and its energies at those charges are given the same changes. Any other charge takes the change of the nearest one that was repeated. But the hybrid's state takes +0.31 eV at −1 instead, which is r²SCAN's change for another of its structures or spins.", "As the Fermi level rises through the gap, the defect's charge goes from +2 to +1, then 0. (+2/+1) lies 0.02 eV above the valence-band top and 0.98 eV below the conduction-band bottom. (+1/0) lies 0.05 eV above the valence-band top and 0.96 eV below the conduction-band bottom. No negative state was found to be stable in the gap (though the crossing (0/−1) lies only 0.13 eV inside the conduction band).", "Counting from the valence-band top, the study from r²SCAN's energies, in HSE06's gap of 1.1 eV, has no level in the gap.", "At a charge of 0, it has 4 Ge at 2.57 to 2.62 Å, where Si had 4 Ge at 2.40 Å. At a charge of +1, with one unpaired electron and 49% of the atoms' spin on one Ge and one Hf, it has 6 Ge at 2.62 to 3.09 Å and 3 Si at 2.67 Å, where Si had 4 Ge at 2.40 Å (of which 1 Ge is now 4.27 Å away), and lies 2.0 Å off the site. At a charge of +2, it has 6 Ge at 2.59 to 3.14 Å and 3 Si at 2.70 to 2.74 Å, where Si had 4 Ge at 2.40 Å (of which 1 Ge is now 4.28 Å away), and lies 1.9 Å off the site.", "The defect's own relaxation in DD-RSH-CAM gained 0.01 eV at +2, 0.02 eV at +1, 0.16 eV at 0, 0.01 eV at −1, 0.02 eV at −2, 0.02 eV at −3 and 0.02 eV at −4.", "Where Hf has a partly filled d or f shell, its levels are less sure, since its starting structures and spins come mostly from semilocal functionals, and a hybrid too can misplace such a shell. That near the valence-band top, and at so high a charge, (+2/+1) may not lie in the gap at all, given the error of the correction for the cell's size.", "The charge +1 is stable by only 0.02 eV, which is within this method's error, so it may not be stable at all.", "The search can miss holes that are trapped on separate anions, and the hybrid was given a further start for them only where its notes say so, on one choice of atoms. So a state with several holes may lie lower than any here, by some tenths of an eV or more, which would move or add levels on the valence band's side.", "At a charge of +1 it has moved so far that it is really an interstitial beside a vacancy.", "This Hf has no valence electron left to give once the defect's charge is 0, so at +2 the further holes are on the host's atoms."]}, "run_times": ["HSE06 single point, with a search for lower states, in our DFT code (54 atoms): 113 s on 8 vCPUs (AMD EPYC).", "HSE06 relaxation, with a search for lower states, in our DFT code, 2 runs (54 atoms): 66 to 999 s each on 8 vCPUs (AMD EPYC, Intel Xeon).", "HSE06 band edges of the host in our DFT code (2 atoms): 5 s on 16 vCPUs (AMD EPYC).", "HSE06 relaxation, with a search for lower states, in our DFT code, 8 runs (54 atoms): 14 to 43 s each on one H200.", "DD-RSH-CAM single point, with a search for lower states, in our DFT code (54 atoms): 104 s on 8 vCPUs (AMD EPYC).", "DD-RSH-CAM relaxation, with a search for lower states, in our DFT code, 2 runs (54 atoms): 64 to 467 s each on 8 vCPUs (AMD EPYC, Intel Xeon).", "DD-RSH-CAM band edges of the host in our DFT code (2 atoms): 7 s on 16 vCPUs (AMD EPYC).", "DD-RSH-CAM relaxation, with a search for lower states, in our DFT code, 8 runs (54 atoms): 20 to 40 s each on one H200.", "HSE06 relaxation, with a search for lower states, in our DFT code (54 atoms): 22 s on one H100.", "DD-RSH-CAM relaxation, with a search for lower states, in our DFT code (54 atoms): 29 s on one H100.", "HSE06 single point of a reference in our DFT code, 2 runs (2 atoms): 7 to 21 s each on 8 vCPUs (AMD EPYC).", "r²SCAN single point, with a search for lower states, in our DFT code, 2 runs (54 atoms): 35 to 166 s each on 8 vCPUs (AMD EPYC, Intel Xeon).", "r²SCAN single point of a reference in our DFT code, 2 runs (2 atoms): 2 to 5 s each on 8 vCPUs (AMD EPYC)."]}